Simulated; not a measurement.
{"material": "Ti₂Pd on 3C-SiC(001)", "family": "contacts to silicon carbide", "design": {"semiconductor": "3C-SiC", "face": "(001)", "contact": "Ti2Pd"}, "name": "Ti₂Pd on 3C-SiC(001)", "semiconductor": "3C-SiC", "semiconductor_face": "(001)", "contact": "Ti2Pd", "contact_structure": "relaxed from COD 1522585", "contact_space_group": "I4/mmm", "spin": "none, so any magnetic order is left out", "terminating_element": null, "segregated_element": null, "method": "Periodic cells of alternating semiconductor and contact, each with two interfaces and its own orientation of the contact, which takes the strain. The learned potential PET-MAD chose each cell's endings and arrangement. Our DFT code then relaxed all but the semiconductor's middle in r²SCAN (PAW, 480 eV). A barrier joins r²SCAN's Fermi level to the bulk's HSE06 band edges through the electrostatic potential in that middle, with spin–orbit coupling in the valence edge. It and the interface energy are means of the cell's two interfaces. The interface energy is against the bulk semiconductor and the strained contact, whose strain energy is the learned potential's, at the chemical potentials given, which are in the middle of any range that is left free, and against the pure element for any added atoms. That with no reservoir has each cell at the potentials that favour it least, of those that the two crystals allow. A relaxation has settled once its forces are under 0.12 eV/Å and the next step promises under 0.03 eV, or once they are under 0.35 eV/Å and two steps have gained under 0.03 eV.", "check_against_measurements": {"summary": "This method failed its comparison with measurements on such contacts. Against 8 published barriers of cleanly laid or reacted contacts on bare 6H-SiC, it was 0.39 eV off (root mean square), and 0.18 eV too high on average. Seven more, on oxygen-covered 3C-SiC, were 0.71 eV too low. Over all 15, the difference between two contacts was 0.51 eV off, which is worse than the 0.41 eV of predicting none, and had the right sign in only 12 of 23 pairs that differ by 0.2 eV or more. Most compounds, and interface energies, are unchecked. The calculated gaps are 0.11 to 0.14 eV under the measured ones in Hara's thesis (Kyoto University). So these values are this method's, and aren't known to be a real contact's.", "properties": {}}, "notes": ["with one cell, the barrier is that of the arrangement found, and another search could give a different one", "every interface is clean and at 0 K; the search lets the outer 3 to 4 Å of each crystal mix, which for a reactive metal can take up most or all of the contact, as that may be only 11 Å thick", "the search is short and can miss the lowest arrangement, and the barriers have no image lowering or band bending", "the k-mesh is shifted to leave out the zone's centre, so states at a band's very edge aren't sampled; a negative barrier means that the Fermi level lies in the band, and its size is rough", "VASP supplied the band edges' small steps from the k-mesh to the true extrema, and the spin–orbit shift"], "caution": "Some of these results are doubtful; see the notes after them.", "electron_barrier_eV": -0.25, "hole_barrier_eV": 2.47, "hse06_band_gap_eV": 2.22, "interface_energy_J_per_m2": 0.9, "interface_energy_with_no_reservoir_J_per_m2": 1.79, "values_are": "means over the cells", "cells_without_a_result": 0, "barrier_standard_error_eV": 0.27, "barrier_standard_error_is": "from the 0.27 eV by which such a contact's cells usually scatter", "chemical_potentials_against_the_elements_eV": {"Si": -0.36, "C": -0.36, "Ti": -0.35, "Pd": -0.7}, "cells": [{"contact_face": "(001)", "contact_strains_percent": [-0.7, -0.7], "area_angstrom2": 37.9, "formula": "C40Pd8Si36Ti24", "electron_barrier_eV": -0.25, "hole_barrier_eV": 2.47, "interface_energy_J_per_m2": 0.9, "rough_electron_barriers_at_the_semiconductors_upper_and_lower_faces_from_the_field_in_its_middle_eV": [-0.19, -0.31], "k_mesh": [4, 4, 1], "largest_force_eV_per_angstrom": 0.051, "relaxation_settled": true, "thickest_mixed_layer_angstrom": 0.0, "contact_atoms": 32, "contact_atoms_over_3.6_angstrom_from_the_semiconductors": 16, "structure_from_the_learned_potential": {"lattice_angstrom": [[6.157, 0.0, 0.0], [0.0, 6.157, 0.0], [3.078, -0.017, 33.16]], "species": ["Ti", "Ti", "Ti", "Ti", "Ti", "Ti", "Ti", "Ti", "C", "C", "C", "C", "Si", "Si", "Si", "Si", "C", "C", "C", "C", "Si", "Si", "Si", "Si", "C", "C", "C", "C", "Si", "Si", "Si", "Si", "C", "C", "C", "C", "Si", "Si", "Si", "Si", "C", "C", "C", "C", "Si", "Si", "Si", "Si", "C", "C", "C", "C", "Si", "Si", "Si", "Si", "C", "C", "C", "C", "Si", "Si", "Si", "Si", "C", "C", "C", "C", "Si", "Si", "Si", "Si", "C", "C", "C", "C", "Si", "Si", "Si", "Si", "C", "C", "C", "C", "Ti", "Ti", "Ti", "Ti", "Ti", "Ti", "Ti", "Ti", "Pd", "Pd", "Pd", "Pd", "Ti", "Ti", "Ti", "Ti", "Ti", "Ti", "Ti", "Ti", "Pd", "Pd", "Pd", "Pd"], "cartesian_positions_angstrom": [[4.616, 0.007, -11.879], [1.538, 3.085, -11.879], [4.616, 3.085, -11.879], [1.538, 0.007, -11.879], [0.001, 4.622, -10.24], [0.001, 1.544, -10.24], [3.08, 1.544, -10.24], [3.08, 4.622, -10.24], [1.54, 3.083, -9.412], [4.618, 3.083, -9.412], [1.54, 0.004, -9.412], [4.618, 0.004, -9.412], [6.158, 3.082, -8.164], [6.158, 0.004, -8.164], [3.079, 3.082, -8.164], [3.079, 0.004, -8.164], [-0.0, 4.622, -7.083], [-0.001, 1.543, -7.083], [3.078, 1.543, -7.083], [3.078, 4.622, -7.083], [1.539, 1.542, -5.983], [4.618, 1.542, -5.983], [4.618, 4.621, -5.983], [1.539, 4.621, -5.983], [1.539, 0.002, -4.911], [1.539, 3.081, -4.911], [4.618, 0.002, -4.911], [4.617, 3.081, -4.911], [3.079, 3.079, -3.81], [3.079, 0.0, -3.81], [6.157, 3.079, -3.81], [6.157, 0.0, -3.81], [3.079, 4.618, -2.721], [3.079, 1.539, -2.721], [6.157, 4.618, -2.721], [6.157, 1.539, -2.721], [4.618, 1.539, -1.633], [4.618, 4.618, -1.633], [1.539, 1.539, -1.633], [1.539, 4.618, -1.633], [4.618, 3.079, -0.544], [4.618, 0.0, -0.544], [1.539, 3.079, -0.544], [1.539, 0.0, -0.544], [0.0, 0.0, 0.544], [0.0, 3.079, 0.544], [3.079, 0.0, 0.544], [3.079, 3.079, 0.544], [0.0, 1.539, 1.633], [0.0, 4.618, 1.633], [3.079, 1.539, 1.633], [3.079, 4.618, 1.633], [1.539, 4.618, 2.721], [1.539, 1.539, 2.721], [4.618, 4.618, 2.721], [4.618, 1.539, 2.721], [1.539, 0.0, 3.81], [1.539, 3.079, 3.81], [4.618, 0.0, 3.81], [4.618, 3.079, 3.81], [3.079, 3.076, 4.891], [3.079, -0.002, 4.891], [6.158, 3.077, 4.891], [6.158, -0.002, 4.891], [6.157, 1.537, 5.992], [3.08, 1.537, 5.993], [6.158, 4.616, 5.992], [3.079, 4.616, 5.992], [4.619, 1.535, 7.064], [1.54, 4.613, 7.064], [1.539, 1.535, 7.062], [4.618, 4.613, 7.063], [1.539, -0.004, 8.164], [1.539, 3.073, 8.164], [4.618, 3.074, 8.164], [4.618, 6.152, 8.164], [6.158, 6.151, 9.243], [3.079, 3.072, 9.244], [6.158, 3.072, 9.243], [3.079, 6.151, 9.243], [6.157, 1.534, 10.494], [3.078, 1.534, 10.494], [3.078, 4.612, 10.494], [6.157, 4.612, 10.494], [1.537, 6.147, 11.328], [4.616, 6.147, 11.328], [1.537, 3.068, 11.328], [4.616, 3.068, 11.328], [6.154, 1.533, 12.963], [3.076, 4.611, 12.963], [6.154, 4.611, 12.963], [3.076, 1.533, 12.963], [1.537, 3.074, 14.608], [1.537, 6.153, 14.608], [4.616, 3.074, 14.608], [4.616, 6.153, 14.608], [3.076, 1.53, 16.26], [3.076, 4.608, 16.26], [6.155, 1.53, 16.26], [6.155, 4.608, 16.26], [1.537, 3.069, 17.98], [1.537, 6.148, 17.98], [4.616, 3.069, 17.98], [4.616, 6.148, 17.98], [6.155, 4.61, 19.636], [6.155, 1.532, 19.636], [3.077, 4.61, 19.636], [3.077, 1.532, 19.636]]}, "structure_relaxed_in_r2scan": {"lattice_angstrom": [[6.157, 0.0, 0.0], [0.0, 6.157, 0.0], [3.075, -0.01, 33.318]], "species": ["Ti", "Ti", "Ti", "Ti", "Ti", "Ti", "Ti", "Ti", "C", "C", "C", "C", "Si", "Si", "Si", "Si", "C", "C", "C", "C", "Si", "Si", "Si", "Si", "C", "C", "C", "C", "Si", "Si", "Si", "Si", "C", "C", "C", "C", "Si", "Si", "Si", "Si", "C", "C", "C", "C", "Si", "Si", "Si", "Si", "C", "C", "C", "C", "Si", "Si", "Si", "Si", "C", "C", "C", "C", "Si", "Si", "Si", "Si", "C", "C", "C", "C", "Si", "Si", "Si", "Si", "C", "C", "C", "C", "Si", "Si", "Si", "Si", "C", "C", "C", "C", "Ti", "Ti", "Ti", "Ti", "Ti", "Ti", "Ti", "Ti", "Pd", "Pd", "Pd", "Pd", "Ti", "Ti", "Ti", "Ti", "Ti", "Ti", "Ti", "Ti", "Pd", "Pd", "Pd", "Pd"], "cartesian_positions_angstrom": [[4.619, 0.002, -11.894], [1.541, 3.081, -11.893], [4.619, 3.081, -11.893], [1.541, 0.002, -11.894], [0.001, 4.62, -10.258], [0.001, 1.541, -10.258], [3.08, 1.541, -10.258], [3.08, 4.62, -10.258], [1.54, 3.08, -9.397], [4.619, 3.08, -9.397], [1.54, 0.002, -9.397], [4.619, 0.002, -9.397], [6.158, 3.08, -8.178], [6.158, 0.001, -8.178], [3.08, 3.08, -8.178], [3.08, 0.001, -8.178], [0.0, 4.619, -7.077], [0.0, 1.541, -7.077], [3.079, 1.541, -7.077], [3.079, 4.619, -7.077], [1.539, 1.54, -5.991], [4.618, 1.54, -5.991], [4.618, 4.619, -5.991], [1.539, 4.619, -5.991], [1.539, 0.001, -4.9], [1.539, 3.079, -4.901], [4.618, 0.001, -4.901], [4.618, 3.079, -4.901], [3.079, 3.079, -3.81], [3.079, 0.0, -3.81], [6.157, 3.079, -3.81], [6.157, 0.0, -3.81], [3.079, 4.618, -2.721], [3.079, 1.539, -2.721], [6.157, 4.618, -2.721], [6.157, 1.539, -2.721], [4.618, 1.539, -1.633], [4.618, 4.618, -1.633], [1.539, 1.539, -1.633], [1.539, 4.618, -1.633], [4.618, 3.079, -0.544], [4.618, 0.0, -0.544], [1.539, 3.079, -0.544], [1.539, 0.0, -0.544], [0.0, 0.0, 0.544], [0.0, 3.079, 0.544], [3.079, 0.0, 0.544], [3.079, 3.079, 0.544], [0.0, 1.539, 1.633], [0.0, 4.618, 1.633], [3.079, 1.539, 1.633], [3.079, 4.618, 1.633], [1.539, 4.618, 2.721], [1.539, 1.539, 2.721], [4.618, 4.618, 2.721], [4.618, 1.539, 2.721], [1.539, 0.0, 3.81], [1.539, 3.079, 3.81], [4.618, 0.0, 3.81], [4.618, 3.079, 3.81], [3.078, 3.078, 4.898], [3.078, -0.001, 4.898], [6.157, 3.078, 4.898], [6.157, -0.001, 4.898], [6.157, 1.538, 5.986], [3.079, 1.538, 5.986], [6.157, 4.617, 5.987], [3.079, 4.617, 5.987], [4.618, 1.538, 7.073], [1.539, 4.616, 7.074], [1.54, 1.538, 7.073], [4.618, 4.616, 7.074], [1.539, -0.002, 8.157], [1.539, 3.076, 8.157], [4.617, 3.076, 8.157], [4.617, 6.156, 8.157], [6.156, 6.155, 9.256], [3.078, 3.076, 9.255], [6.156, 3.076, 9.256], [3.078, 6.155, 9.255], [6.156, 1.536, 10.472], [3.078, 1.536, 10.472], [3.078, 4.615, 10.472], [6.156, 4.615, 10.472], [1.538, 6.153, 11.33], [4.617, 6.153, 11.33], [1.538, 3.074, 11.33], [4.617, 3.074, 11.33], [6.156, 1.535, 12.958], [3.077, 4.613, 12.958], [6.156, 4.613, 12.958], [3.077, 1.535, 12.958], [1.538, 3.073, 14.582], [1.538, 6.152, 14.582], [4.616, 3.073, 14.582], [4.616, 6.152, 14.582], [3.077, 1.533, 16.323], [3.077, 4.611, 16.323], [6.156, 1.533, 16.323], [6.156, 4.611, 16.323], [1.538, 3.072, 18.04], [1.538, 6.15, 18.04], [4.616, 3.072, 18.04], [4.616, 6.15, 18.04], [6.155, 4.61, 19.783], [6.155, 1.532, 19.783], [3.077, 4.61, 19.783], [3.077, 1.532, 19.783]]}}], "notes_on_the_results": {"notes": ["at electron barriers under 0.02 eV the Fermi level is inside r²SCAN's own conduction band, whose electrons may hold the barrier up", "the search could add or remove atoms at the chemical potentials given, as if from a reservoir, and the interface energy includes what that gained; had the two crystals been their only source, with pure elements left over, the same cells would give 1.79 J/m², or less if those elements reacted in turn"]}, "run_times": ["structure search with the learned potential PET-MAD, 2 runs (108 to 153 atoms): 848 to 969 s each on 16 vCPUs (AMD EPYC).", "r²SCAN relaxation in our DFT code (108 atoms): 50 s on 16 vCPUs (AMD EPYC).", "r²SCAN single point in our DFT code (108 atoms): 208 s on 16 vCPUs (AMD EPYC)."]}